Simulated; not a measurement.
{"material": "amorphous Zr₅₄Y₄₆ oxynitride with 5% N", "family": "amorphous high-κ oxides", "design": {"base": "Zr", "second": "Y", "second_percent": 46, "third": null, "third_percent": 0, "fourth": null, "fourth_percent": 0, "nitrogen": 5}, "nominal_atomic_percent": {"N": 3.17, "O": 60.16, "Y": 16.87, "Zr": 19.8}, "method": "One cell of this glass, which learned potentials quenched from the melt and DFT then relaxed. One cell's values scatter about the glass's. Springs kept the hot anions from pairing. So fast a quench leaves more disorder than a real glass has, and the composition may really crystallise or unmix. VASP then calculated the cells in r²SCAN+rVV10 at one k-point, without spin. A learned potential proposes how the ions follow a strain or a field, and directions in which it slides are pinned. That can leave one cell's modulus a fifth too high. The moduli are Voigt's averages, an upper bound. Neighbours are counted within 1.32 times the cation's usual distance to its three nearest anions, and their means are over the cations. The mean bond length averages each kind of bond's median. The formation energy is from the elements' crystals and molecules, with no correction. The electrons' responses are plain r²SCAN's. The spectrum is of independent electrons on a finer mesh, with the empty bands raised by HSE06's shift. Tauc's line is fitted where α is 30,000 to 200,000 per cm, and no gap is given where it ends well below the cells' lowest transitions. The index is at 633 nm, from ε∞ in a finite field, with that spectrum's dispersion.", "check_against_measurements": {"summary": "Against measurements on dense films and bulk glasses of oxides and oxynitrides, this method's mean error, and its root-mean-square error in a change, were: density 1% low and 5% (45 cases); Young's modulus 18% low and 21% (29 cases); index 1% high and 3% (34 cases); dielectric constant κ 3% low and 37% (76 cases); Tauc gap 13% low and 23% (31 cases, and 1 with no value). Over amorphous materials of all sorts, they were 1% high and 2% for 50 bond lengths, and 1% high and 13% for 53 coordination numbers. No formation energy or thermal conductivity was compared.", "properties": {"density": {"bar": "met", "least_change_taken_as_resolved": "12%"}, "Young's modulus": {"bar": "missed, with an error in a change of 21% (23% among films), against a bar of 11% and 64% for predicting no change", "least_change_taken_as_resolved": "26%"}, "refractive index": {"bar": "missed, with an error in a change of 4.1% among films, against a bar of 3.5% and 19% for predicting no change", "least_change_taken_as_resolved": "7%"}, "dielectric constant κ": {"bar": "missed, with an error in a change of 37% (45% among films), against a bar of 15% and 90% for predicting no change", "least_change_taken_as_resolved": "57%"}, "Tauc gap": {"bar": "missed, with an error in a change of 23%, against a bar of 9% and 39% for predicting no change", "least_change_taken_as_resolved": "26%"}, "mean bond length": {"bar": "missed, with an error in a change of 2.7% among films, against a bar of 2% and 22% for predicting no change", "least_change_taken_as_resolved": "4%"}, "mean coordination number": {"bar": "missed, with an error in a change of 13% (15% among films), against a bar of 10% and 69% for predicting no change", "least_change_taken_as_resolved": "17%"}}}, "known_limit": "In the comparison with measurements, five of nine films with much La or Zr had a calculated κ of 1.6 to 1.8 times the measured one, though two of LaLuO₃ had a third too little. So a rise in κ that comes from adding either may not be real.", "atoms_in_the_cell": {"N": 3, "O": 61, "Y": 17, "Zr": 20}, "density_g_per_cm3": 5.389, "youngs_modulus_gpa": 161.062, "mean_coordination": 6.405, "mean_bond_length_angstrom": 2.22, "formation_energy_ev_per_atom": -3.687, "static_dielectric_constant": 22.116, "refractive_index": 2.135, "tauc_gap_ev": 4.575, "bulk_modulus_gpa": 130.949, "shear_modulus_gpa": 62.186, "electronic_dielectric_constant": 4.393, "hse06_gap_between_levels_at_gamma_ev": 4.65, "failures": [], "structure_from_the_learned_potential": {"cubic_cell_side_angstrom": 11.058, "positions_angstrom": {"N": [[7.177, 5.755, 9.222], [8.731, 3.822, 6.034], [1.952, 8.505, 2.338]], "O": [[9.687, 6.833, 6.575], [5.09, 8.807, 8.925], [5.116, 1.338, 9.055], [3.012, 1.81, 6.493], [7.383, 0.102, 3.297], [2.119, 2.174, 9.105], [9.554, 2.727, 0.548], [9.89, 11.029, 2.804], [7.23, 5.358, 3.552], [2.238, 5.692, 3.429], [4.66, 9.371, 2.468], [1.506, 0.007, 3.495], [8.219, 0.365, 8.478], [2.607, 8.589, 10.331], [0.913, 10.347, 6.401], [8.192, 8.575, 10.05], [3.778, 7.019, 7.098], [7.349, 8.566, 7.568], [8.462, 2.93, 2.99], [8.457, 5.262, 1.087], [5.755, 2.681, 3.501], [1.247, 7.848, 8.1], [10.804, 0.811, 8.941], [3.755, 3.4, 0.262], [9.78, 6.323, 9.813], [1.451, 4.781, 9.6], [6.46, 10.461, 6.071], [10.281, 5.549, 4.012], [5.389, 7.461, 0.472], [10.065, 3.594, 8.984], [3.024, 3.119, 3.311], [10.132, 8.363, 2.671], [9.614, 9.534, 5.263], [0.178, 2.487, 3.706], [9.821, 9.173, 7.992], [5.549, 10.664, 0.159], [7.639, 2.994, 8.691], [10.742, 8.993, 10.908], [6.692, 3.735, 11.053], [7.55, 8.483, 1.787], [1.113, 0.9, 0.681], [1.411, 7.759, 5.066], [4.577, 4.536, 8.66], [7.307, 8.055, 4.476], [3.61, 0.963, 1.651], [5.113, 5.149, 1.933], [3.827, 9.547, 6.399], [0.088, 6.221, 1.306], [4.254, 4.495, 5.702], [6.954, 6.178, 6.496], [4.418, 7.445, 4.415], [2.902, 10.751, 8.59], [2.955, 6.25, 0.559], [1.609, 5.02, 6.322], [5.822, 2.311, 6.234], [6.708, 1.665, 1.359], [1.174, 3.56, 1.399], [0.173, 2.117, 6.618], [8.582, 0.104, 0.077], [4.361, 0.486, 4.266], [8.951, 0.963, 5.99]], "Y": [[0.5, 2.827, 10.407], [5.171, 5.269, 10.54], [9.215, 7.399, 0.741], [0.976, 6.725, 10.184], [6.271, 4.306, 7.408], [3.119, 9.549, 4.212], [2.664, 4.026, 7.998], [7.478, 2.066, 4.833], [5.698, 8.137, 6.224], [4.795, 0.422, 7.108], [3.532, 1.144, 10.491], [6.885, 1.483, 10.153], [0.458, 9.99, 1.649], [0.033, 3.938, 5.39], [6.009, 7.151, 2.849], [10.847, 0.48, 4.851], [10.203, 4.247, 2.149]], "Zr": [[8.481, 4.501, 10.129], [9.297, 2.239, 7.722], [8.406, 5.69, 5.181], [8.442, 7.095, 8.325], [8.449, 9.342, 3.437], [1.482, 0.825, 7.665], [8.258, 10.185, 6.792], [0.074, 8.349, 6.542], [9.714, 10.256, 9.708], [5.336, 0.305, 2.419], [3.035, 4.544, 1.708], [3.074, 6.132, 5.387], [0.732, 7.036, 3.109], [3.423, 8.186, 0.987], [6.731, 3.858, 2.082], [4.208, 2.611, 4.885], [8.691, 1.245, 1.753], [3.162, 8.696, 8.222], [6.264, 8.956, 10.513], [1.773, 1.751, 2.444]]}}, "structure_relaxed_by_dft": {"cubic_cell_side_angstrom": 11.029, "positions_angstrom": {"N": [[7.14, 5.751, 9.198], [8.707, 3.809, 6.021], [1.977, 8.464, 2.349]], "O": [[9.673, 6.824, 6.557], [5.05, 8.698, 9.206], [5.09, 1.333, 8.993], [2.993, 1.836, 6.47], [7.381, 0.1, 3.259], [2.123, 2.145, 9.082], [9.507, 2.705, 0.509], [9.877, 10.983, 2.761], [7.181, 5.293, 3.565], [2.213, 5.645, 3.444], [4.67, 9.376, 2.481], [1.501, 11.025, 3.467], [8.186, 0.387, 8.439], [2.497, 8.701, 10.376], [0.922, 10.314, 6.359], [8.165, 8.536, 10.001], [3.82, 7.012, 7.098], [7.265, 8.597, 7.567], [8.444, 2.903, 2.964], [8.421, 5.243, 1.094], [5.722, 2.598, 3.461], [1.294, 7.83, 8.099], [10.783, 0.782, 8.919], [3.706, 3.343, 0.267], [9.75, 6.298, 9.77], [1.464, 4.758, 9.583], [6.474, 10.444, 5.957], [10.247, 5.546, 3.997], [5.397, 7.416, 0.594], [10.045, 3.588, 8.952], [3.015, 3.118, 3.285], [10.107, 8.323, 2.647], [9.586, 9.513, 5.229], [0.164, 2.487, 3.694], [9.779, 9.142, 7.958], [5.506, 10.723, 0.207], [7.606, 3.008, 8.656], [10.682, 8.957, 10.868], [6.651, 3.742, 10.997], [7.521, 8.508, 1.714], [1.102, 0.887, 0.655], [1.418, 7.734, 5.055], [4.57, 4.507, 8.655], [7.345, 7.957, 4.425], [3.573, 0.945, 1.661], [5.072, 5.101, 1.929], [3.883, 9.498, 6.419], [0.099, 6.185, 1.294], [4.251, 4.5, 5.707], [6.963, 6.192, 6.508], [4.411, 7.412, 4.386], [2.935, 10.724, 8.53], [2.976, 6.258, 0.49], [1.608, 5.024, 6.336], [5.816, 2.327, 6.2], [6.692, 1.695, 1.34], [1.141, 3.545, 1.391], [0.184, 2.125, 6.596], [8.462, 0.034, 0.074], [4.314, 0.499, 4.313], [8.943, 0.968, 5.953]], "Y": [[0.506, 2.804, 10.371], [5.171, 5.32, 10.494], [9.206, 7.353, 0.722], [0.968, 6.712, 10.146], [6.24, 4.306, 7.374], [3.112, 9.531, 4.219], [2.672, 3.987, 7.98], [7.465, 2.056, 4.805], [5.711, 8.104, 6.149], [4.789, 0.433, 7.035], [3.522, 1.074, 10.459], [6.841, 1.502, 10.101], [0.497, 9.948, 1.609], [0.046, 3.948, 5.381], [5.982, 7.09, 2.835], [10.828, 0.485, 4.816], [10.161, 4.211, 2.152]], "Zr": [[8.459, 4.491, 10.09], [9.257, 2.268, 7.67], [8.387, 5.702, 5.156], [8.376, 7.104, 8.284], [8.452, 9.319, 3.418], [1.469, 0.815, 7.646], [8.237, 10.181, 6.762], [0.105, 8.322, 6.557], [9.661, 10.225, 9.678], [5.315, 0.36, 2.44], [3.005, 4.541, 1.659], [3.059, 6.133, 5.395], [0.734, 7.004, 3.107], [3.43, 8.203, 0.974], [6.697, 3.823, 2.05], [4.181, 2.622, 4.868], [8.654, 1.217, 1.725], [3.238, 8.672, 8.284], [6.342, 8.982, 10.742], [1.769, 1.748, 2.419]]}}, "run_times": ["melt and quench on the learned potential PET-MAD-S 1.6 (with VASP's single points, to correct its pressure), 6 runs (101 to 103 atoms): 5,055 to 13,299 s each on 4 vCPUs (AMD EPYC).", "r²SCAN+rVV10 relaxation in VASP, 6 runs (101 to 103 atoms): 377 to 1,090 s each on 16 vCPUs (AMD EPYC).", "r²SCAN response to a field in VASP, 4 runs (101 atoms): 1,701 to 2,495 s each on 16 vCPUs (AMD EPYC).", "r²SCAN+rVV10 force constants in VASP, 4 runs (101 atoms): 560 to 722 s each on 16 vCPUs (AMD EPYC, Intel Xeon).", "r²SCAN+rVV10 elastic constants in VASP, 6 runs (101 to 103 atoms): 808 to 1,719 s each on 16 vCPUs (AMD EPYC).", "HSE06 levels in VASP, 4 runs (101 atoms): 304 to 435 s each on 16 vCPUs (AMD EPYC).", "r²SCAN optical spectrum in VASP, 4 runs (101 atoms): 590 to 1,301 s each on 16 vCPUs (AMD EPYC, Intel Xeon)."]}